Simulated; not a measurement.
{"formula": "Mg2Co3Si", "space_group": "P6_3/mmc", "property": "magnetic ground state among collinear orders", "method": {"name": "r²SCAN", "program": "dft", "known_error": "On metals of V to Ni other than oxides and halides in our tests, it told rightly whether a magnet has a net moment or is an antiferromagnet in 82 of 96, made strong magnets' net moments 14% too large on average, and gave moments to 13 of 22 that have no magnetic order. Its competing phases and elements may have used any of our builds. Put on one zero, their energies agreed within 0.13 meV per atom in nine of ten, but about one magnetic run in fifty ended in another state."}, "notes": ["The moments are spins alone, and a site's is that within a sphere whose radius is about 0.4 of its atom's shortest bond.", "Plain r²SCAN's moments in the antiferromagnetic metals that we tested were about right where the measured ones are large, but 1 to 2 μB too high where those are about 2 μB or less. Plain r²SCAN also gives moments, small or large, to many metals that have no magnetic order."], "caution": "Some of these results are doubtful; see the notes after them.", "values": {"magnetic_order": "antiferromagnetic", "kind_of_order_is_decided_in_this_method": true, "net_moment_μB_per_formula_unit": 0.0, "site_moments_μB": {"Co": [1.64, -1.64]}, "list_of_orders": [{"order": "the ground state's order (spins opposed in none of the Co–Co pairs at 2.39 Å, none at 2.49 Å and all at 4.13 Å)", "energy_meV_per_magnetic_atom": -15.9}, {"order": "parallel spins", "energy_meV_per_magnetic_atom": 0}, {"order": "spins opposed in none of the Co–Co pairs at 2.39 Å, none at 2.49 Å and half at 4.13 Å", "energy_meV_per_magnetic_atom": 2.4}, {"order": "spins opposed in none of the Co–Co pairs at 2.39 Å, 2/3 at 2.49 Å and 2/3 at 4.13 Å", "energy_meV_per_magnetic_atom": 30}]}, "structure": {"cell": {"a": 4.872, "c": 7.718}, "sites": [["Mg", "4f", "1/3", "2/3", 0.0643], ["Co", "6h", 0.8291, 0.6582, 0.25], ["Si", "2a", 0, 0, 0]], "relaxed_in": "r²SCAN", "starting_structure": "a calculated one from the Alexandria database"}, "ground_state": {"method": "r²SCAN", "program": "dft", "energy_above_hull_meV_per_atom": 0}, "notes_on_the_results": {"notes": ["By their coarse meshes of k-points, the list's energies can be several meV off.", "Spins are parallel out to 2.50 Å, and opposed in all of the Co–Co pairs at 4.12 Å and in none at 4.22 Å. The spins form alternating (001) layers, 3.9 Å apart.", "This is the lowest state found from 14 collinear starts. The list's distances and energies, per Co, are from rougher runs with fewer k-points, on the structure relaxed from parallel spins. With the two compared states relaxed and with the full k-points, this state lies 18.2 meV per Co below parallel spins. The list leaves out further states, from +43 up."]}}